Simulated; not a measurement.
{"formula": "C16H13NO7Zn", "space_group": "P-1", "property": "effective masses", "method": {"name": "r²SCAN+rVV10 without spin–orbit coupling or phonons, as the bare bands' conductivity masses, averaged over each edge's carriers at 300 K", "program": "The DFT code and BoltzTraP2 26.3.1"}, "notes": ["A carrier's mass is the harmonic mean over directions.", "The distance to the next band is the least at one k-point, among the states within 0.1 eV of the edge.", "Values are capped at 50 mₑ. A heavier mass is only rough, and the interpolation's noise can make it far too light.", "Coordinates of k are in the reciprocal axes of the conventional cell.", "The remaining notes are on the crystal's structure and ground state.", "The gap in r²SCAN+rVV10 is typically 20 to 30% too narrow, by our tests."], "caution": "Some of these results are doubtful; see the notes after them.", "structure": {"cell": {"a": 7.724, "b": 9.699, "c": 10.425, "alpha": 98.03, "beta": 94.03, "gamma": 113.55}, "sites": [["N", "2i", 0.1599, 0.3942, 0.1984], ["H", "2i", 0.0442, 0.5294, 0.3059], ["H", "2i", 0.0649, 0.1054, 0.8999], ["H", "2i", 0.1113, 0.8792, 0.2775], ["H", "2i", 0.1614, 0.1133, 0.7731], ["H", "2i", 0.1494, 0.6035, 0.1705], ["H", "2i", 0.1582, 0.4379, 0.5354], ["H", "2i", 0.2793, 0.9564, 0.0592], ["H", "2i", 0.2633, 0.4444, 0.8806], ["H", "2i", 0.3322, 0.9756, 0.3381], ["H", "2i", 0.3218, 0.2081, 0.2555], ["H", "2i", 0.4091, 0.6799, 0.2969], ["H", "2i", 0.4497, 0.1089, 0.8753], ["H", "2i", 0.4552, 0.3586, 0.9666], ["Zn", "2i", 0.1654, 0.8898, 0.5266], ["C", "2i", 0.0517, 0.2555, 0.1174], ["C", "2i", 0.0647, 0.4984, 0.2047], ["C", "2i", 0.1186, 0.5935, 0.8839], ["C", "2i", 0.1249, 0.7362, 0.934], ["C", "2i", 0.244, 0.1996, 0.5644], ["C", "2i", 0.2783, 0.8461, 0.0209], ["C", "2i", 0.2679, 0.5558, 0.9195], ["C", "2i", 0.296, 0.4721, 0.5925], ["C", "2i", 0.3421, 0.4373, 0.2656], ["C", "2i", 0.3409, 0.7429, 0.6142], ["C", "2i", 0.3634, 0.3638, 0.6169], ["C", "2i", 0.4098, 0.328, 0.2897], ["C", "2i", 0.4238, 0.6659, 0.0052], ["C", "2i", 0.4289, 0.809, 0.0561], ["C", "2i", 0.4101, 0.626, 0.6411], ["C", "2i", 0.4574, 0.5921, 0.312], ["O", "2i", 0.0843, 0.153, 0.8225], ["O", "2i", 0.1114, 0.1625, 0.4716], ["O", "2i", 0.0975, 0.1481, 0.0916], ["O", "2i", 0.1658, 0.6969, 0.5667], ["O", "2i", 0.2157, 0.8842, 0.3423], ["O", "2i", 0.2842, 0.1027, 0.6169], ["O", "2i", 0.4499, 0.8827, 0.635]], "relaxed_in": "r²SCAN+rVV10", "starting_structure": "a measured one from the Crystallography Open Database"}, "values": {"electron_mass_mₑ": 8.4, "electron_masses_by_direction_mₑ": {"at 5° from c": 3.8, "at 10° from [1−10]": 15, "at 8° from [110]": 33}, "electron_density_of_states_mass_mₑ": 8.7, "effective_density_of_conduction_states_at_300_K_per_cm3": 6.5e+20, "conduction_bottom_at": "near k = (0.23, −0.14, 0.04)", "distance_to_the_next_conduction_band_eV": 0.0, "hole_mass_mₑ": 2.9, "hole_masses_by_direction_mₑ": {"at 6° from a": 1.1, "at 2° from c": 7.5, "normal to the ac plane": "over 50"}, "hole_density_of_states_mass_mₑ": 4.0, "effective_density_of_valence_states_at_300_K_per_cm3": 2e+20, "valence_top_at": "zone-boundary point k = (0.5, 0, −0.5)", "distance_to_the_next_valence_band_eV": 0.28}, "ground_state": {"method": "r²SCAN+rVV10", "program": "dft", "energy_above_hull_meV_per_atom": 160, "magnetic_order": "none"}, "notes_on_the_results": {"notes": ["Holes, whose edge lies at the zone-boundary point k = (0.5, 0, −0.5): 1.11 mₑ at 6° from a, 7.48 at 2° from c and 130 normal to the ac plane, with a harmonic mean of 2.88. Their density-of-states mass, with all bands and valleys, is 3.96 mₑ. At the edge's own wavevector, the next band lies 0.36 eV lower. Among the states within 0.1 eV of the edge, that vertical distance falls to about 0.28 eV.", "The remaining notes are on the crystal's structure and ground state.", "Its volume ends 6% smaller than in the measured structure from which it began. The calculation leaves out thermal and zero-point expansion."], "on_the_method": {"known_error": "We have no test on bands as narrow as its electrons', whose masses depend strongly on the functional, and whose real carriers often hop as small polarons, while in our tests the holes' masses of nine semiconductors were 13% off HSE06's."}}, "run_times": {"this_property": ["r²SCAN+rVV10 single point with band energies, 6 runs (76 atoms, 18 k-points): from 11 s (bands at 1 k-point) to 87 s (bands at 320 k-points) on 16 vCPUs (AMD EPYC), summing to 6.0 min.", "BoltzTraP2, band interpolation and Boltzmann transport (76 atoms, 6 bands, 568 irreducible k-points): 4 s on 4 vCPUs (Intel Xeon).", "Together these used 96 vCPU-minutes."]}}